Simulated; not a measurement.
{"formula": "ScSe2", "space_group": "C2/m", "property": "point defect", "of": {"defect": "Cl on Se's site", "site": ["Se", "4i", 0.1872, 0, 0.7228]}, "method": {"name": "r²SCAN supercell at one k-point, searched from several starting structures in PBEsol, corrected for its size, and set against HSE06's band edges", "program": "VASP 6.6.1, with our DFT code for the band edges and the permittivity, and pydefect 0.10.1 for the correction"}, "notes": ["Charges from +1 to −1 were calculated, in a supercell of 48 atoms whose images lie 9.5 Å apart. There, at one mean-value k-point, away from Γ, VASP relaxed eleven defect structures with PBEsol, and then, with r²SCAN, the best at each charge that the defect held. A relaxation stops, often at its first step in the second functional, once it is predicted to gain under 4 meV more in the first or 8 meV in the second, and that gain is counted. One that runs out of steps may have up to 50 meV left. The size correction (after Kumagai and Oba) uses a static permittivity of 12 to 24 by axis. Of two sites it is on the one that is lowest at a charge of +1, by 0.23 eV in PBEsol. Its other charges were started only there, and on another site its levels may differ.", "Only the nearest neighbours are listed, so longer bonds may be left out."], "caution": "Some of these results are doubtful; see the notes after them.", "structure": {"cell": {"a": 14.258, "b": 3.891, "c": 5.368, "beta": 99.61}, "sites": [["Sc", "4i", 0.1761, 0, 0.2168], ["Se", "4i", 0.1872, 0, 0.7228], ["Se", "4i", 0.459, 0, 0.7884]], "relaxed_in": "r²SCAN", "starting_structure": "a calculated one from the Alexandria database"}, "values": {"host_band_gap_eV": 0.9, "stable_charges": [1, 0], "transition_levels": [{"charges": "+1/0", "above_valence_band_eV": 0.88, "below_conduction_band_eV": 0.02, "kind": "shallow donor"}], "formation_energy_with_fermi_level_at_valence_band_top_eV": {"+1": 0.4, "0": 1.27}, "formation_energy_with_fermi_level_in_mid_gap_eV": 0.84, "growth_for_these_energies": {"favours_the_defect": "most", "chemical_potentials_from_elements_at_0_K_eV": {"Cl": -1.62, "Se": 0.0}, "in_equilibrium_with": ["the phases into which the crystal would decompose, in its place", "elemental Se", "solid Sc₂Se₃ from the Materials Project", "solid ScCl₃ from the Materials Project"]}}, "ground_state": {"method": "r²SCAN", "program": "our DFT code", "energy_above_hull_meV_per_atom": 58, "magnetic_order": "none"}, "notes_on_the_results": {"notes": ["Aligned by the mean electrostatic potential, HSE06's valence-band top lies 0.21 eV below r²SCAN's, and its conduction-band bottom 0.27 eV above r²SCAN's, whose gap is 0.41 eV with the supercell's settings. Unless it is said below, a deep level stays put while those edges move, so its depth changes by that edge's shift.", "The level (+1/0) is shallow: no deeper state of its electron was found by a search that began in PBEsol, and a hydrogen-like model with a calculated band mass of 0.5 free-electron masses binds it by roughly 0.023 eV.", "At a charge of +1, it has 4 Sc at 2.70 to 2.87 Å, where Se had 4 Sc at 2.68 to 2.73 Å.", "These energies put the crystal 58 meV per atom above its competing phases of other formulas, so it is taken as level with them, which narrows the chemical potentials' range or fixes them.", "With the Fermi level at the valence-band top, the formation energy is 2.29 eV at a charge of −1. By these runs that charge is never stable, and in a larger cell the defect may not keep it.", "Cl₂ is taken as no richer than at 1000 K and 1 bar, and all else is at 0 K. No growth is in equilibrium with so unstable a crystal. Its own atoms' chemical potentials are on average 0.06 eV higher than those that are used, and one element's may be many times that, which would shift the formation energies, but not the levels.", "The remaining notes are on the crystal's structure and ground state.", "In r²SCAN, a gap as narrow as this crystal's is often half the real one, or less."], "on_the_method": {"known_error": "Twenty donors' levels were 0.15 eV from measured ones on average, but the seven deeper than 0.1 eV were 0.4 off and the worst 1.4; formation energies were 0.5 eV off for Schottky and Frenkel pairs, nearly all in halides, and a like calculation of neutral oxygen vacancies was 0.8 eV off."}}, "run_times": {"this_property": ["Our DFT code, r²SCAN single point (6 atoms, 72 k-points): 6 s on 4 vCPUs (AMD EPYC).", "Our DFT code, HSE06 single point with band energies (6 atoms, 135 k-points, bands at 6 k-points): 2.0 min on 16 vCPUs (AMD EPYC).", "Our DFT code, r²SCAN single point with band energies (6 atoms, 144 k-points, bands at 4 k-points): 7 s on 4 vCPUs (AMD EPYC).", "Our DFT code, r²SCAN DFPT Γ-point phonons, permittivity and Born charges with their ground state (6 atoms, 162 k-points, further k-points of its own for the field's response): 33 s on 16 vCPUs (AMD EPYC).", "pydefect, finite-size charge corrections, 11 runs: 2 to 3 s each on 4 vCPUs (AMD EPYC), summing to 24 s.", "Its runs, timed or not, include those on the perfect crystal, and any on an element, but not those behind its hull of competing phases."]}}